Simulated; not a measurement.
{"formula": "NiCr2Se4", "space_group": "C2/m", "property": "surface energy and band edges", "of": {"face": "(4 0 -1)", "termination": "half a plane of Ni, with Se at 0.10 Å beneath it as cut"}, "method": {"name": "r²SCAN on a slab", "program": "dft", "known_error": "Magnets with a gap are untested, and on ten faces of other crystals ionisation energies were on average 0.8 eV too low in r²SCAN and 0.4 eV off in HSE06, and up to 1.7 and 1.1 too low."}, "notes": ["The slab was started in the crystal's magnetic order, and no other was tried at the face.", "The band edges given are the crystal's own.", "The surface stress is rough: in our test on one face of a metal, it went from 0.8 to 1.9 N/m with the mesh and the thickness.", "The moments are sizes, for each element's outermost atoms, however deep those lie. Each is within a sphere whose radius is about 0.4 of its atom's shortest bond, so a change in that bond at the face changes the value by that alone.", "The cut leaves half of one plane on each side, and a face that ends in a whole plane can have very different values.", "The cut breaks 7.4 Ni–Se (2.50 to 2.57 Å) and 5.0 Cr–Se (2.56 Å) bonds per nm², for the two new faces together.", "The slab's atoms weren't shaken in DFT, so any distortion that orders the orbitals at the face may have been missed. In our tests with a U on six faces whose ions have a choice of orbitals, shaking lowered two surface energies, by 12 and 23%.", "The slab is bare and stoichiometric. A learned potential (PET-OMat) chose its cut and starting positions, from which r²SCAN relaxed it, with its middle held. A reconstruction may have been missed.", "The remaining notes are on the crystal's structure and ground state.", "r²SCAN's large moments can open a gap in a chalcogenide or pnictide of Fe, Co or Ni that is really a metal, as FeSe is, though a real gap may also be over twice as wide.", "r²SCAN can choose the wrong magnetic order, or give one to a crystal that really has none."], "caution": "Some of these results are doubtful; see the notes after them.", "values": {"surface_energy_J_per_m2": 0.66, "ionisation_energy_eV": 5.13, "electron_affinity_eV": 4.88, "work_function_eV": 5.12, "gap_at_face_eV": 0.0, "tensile_surface_stress_averaged_over_directions_N_per_m": 0.5, "outer_atoms_move_out_from_slab_middle_A": {"Ni": -0.38}, "moment_within_spheres_of_topmost_atoms_μB": {"Ni": 0.96, "Cr": 2.71}, "their_moment_within_spheres_in_the_crystal_μB": {"Ni": 1.27, "Cr": 2.81}}, "structure": {"cell": {"a": 13.06, "b": 3.639, "c": 6.237, "beta": 117.44}, "sites": [["Ni", "2a", 0, 0, 0], ["Cr", "4i", 0.2597, 0, 0.2793], ["Se", "4i", 0.1196, 0, 0.4489], ["Se", "4i", 0.3672, 0, 0.0248]], "relaxed_in": "r²SCAN", "starting_structure": "a calculated one from the Materials Project", "slab": {"atoms": 84, "thickness_A": 19.5, "surface_cell": {"a": 3.64, "b": 22.2, "gamma": 90.0}}}, "ground_state": {"method": "r²SCAN", "program": "dft", "energy_above_hull_meV_per_atom": 4, "magnetic_order": "antiferromagnetic"}, "notes_on_the_results": {"notes": ["The slab has no gap. That may be because its faces have states of their own, but also because its d or f electrons have filled other orbitals than in the crystal, so all its values are doubtful.", "A calculation of the band edges in HSE06 failed.", "Another cut of this face gives 0.66 J/m²."]}, "run_times": {"this_property": ["The learned potential PET-OMat, first guess at the structure, which DFT may not use (14 atoms): 10 s on 4 vCPUs (AMD EPYC).", "The learned potential PET-OMat, screening and relaxations of candidate slabs, 3 runs (at most 96 atoms): from 97 s (1 face) to 4.2 min (15 faces) on 16 vCPUs (AMD EPYC), summing to 8.4 min.", "r²SCAN relaxation in a fixed cell, 11 runs (spin-polarised, cell with vacuum): from 34 s (28 atoms, 14 k-points, 5 steps) to 37 min (84 atoms, 15 k-points, 18 steps) on 16 vCPUs (AMD EPYC), summing to 87 min.", "r²SCAN single point, 16 runs (spin-polarised): from 16 s (28 atoms, 10 k-points, cell with vacuum) to 13 min (84 atoms, 40 k-points, cell with vacuum) on 16 vCPUs (AMD EPYC), summing to 48 min.", "r²SCAN single point with band energies, 2 runs (spin-polarised): 10 s (14 atoms, 100 k-points, bands at 1 k-point) and 2.0 min (42 atoms, 24 k-points, bands at 21 k-points, cell with vacuum) on 16 vCPUs (AMD EPYC).", "r²SCAN single point with band energies (14 atoms, 36 k-points, bands at 1 k-point, spin-polarised): 16 s on 4 vCPUs (AMD EPYC).", "HSE06 single point with band energies, 2 runs (14 atoms, 36 k-points, bands at 4 k-points, spin-polarised): 53 to 60 s each on 16 vCPUs (AMD EPYC).", "PBEsol+U single point, 6 runs (14 atoms, 15 k-points, spin-polarised): 10 to 36 s each on 4 vCPUs (Intel Xeon), summing to 2.6 min.", "PBEsol+U search for the lowest filling of the orbitals (14 atoms, 15 k-points, spin-polarised, light settings): 1.7 min on 4 vCPUs (Intel Xeon).", "HSE06 single point with band energies (14 atoms, 36 k-points, bands at 5 k-points, spin-polarised): 78 s on 16 vCPUs (Intel Xeon).", "HSE06 single point, 2 runs (28 atoms, spin-polarised, cell with vacuum): 3.9 min (10 k-points) and 6.1 min (12 k-points) on 16 vCPUs (AMD EPYC).", "HSE06 single point (56 atoms, 6 k-points, spin-polarised, cell with vacuum): 11 min on 32 vCPUs (AMD EPYC).", "HSE06 single point, with its SCF unconverged (56 atoms, 6 k-points, spin-polarised, cell with vacuum): 28 min on 32 vCPUs (AMD EPYC).", "HSE06 single point, unfinished (56 atoms, 6 k-points, spin-polarised, cell with vacuum): 5.0 h on 32 vCPUs (AMD EPYC).", "Together these used 224 vCPU-hours.", "These runs were for 4 cuts of its faces together."]}}